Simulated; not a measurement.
{"material": "Na(110) on MgB-ended MgB₂(10−14) (aluminium diboride structure)", "family": "metal films on borides", "design": {"metal": "Na(110)", "substrate": "MgB2(10-14):MgB"}, "interface": "Na(110) on MgB-ended MgB₂(10−14) (aluminium diboride structure)", "metal_structure": "bcc", "model": "A clean film on a clean face, at 0 K. It is strained to a common cell with at least six of its atoms to a layer, and never to a smaller one or a multiple of that, even where the two lattices match, so it usually meets the face at many different sites. The work of adhesion is the work to part them, or twice the metal's surface energy if that is less. The contact angle follows from it by the Young–Dupré equation.", "method": "r²SCAN+rVV10 with PAW at 450 eV, in the DFT code. The learned potential PET-MAD searched for the face's reconstruction and the film's placing, and DFT relaxed the lowest that it found, with the ceramic's lower half held and the film's outer layers rigid. There is no dipole correction. Each material's crystal and surface energy, and an insulator's band edges, were calculated once beforehand, and aren't among this design's timed runs.", "check_against_measurements": {"summary": "The work of adhesion was compared with published wetting, mostly read at second hand (Samsonov 1973, Passerone 2006 and 2007, and others). Nearly all is of liquid drops, whose works were divided by 0.78, the median ratio of the liquids' measured tensions to the calculated surface energies. On 18 pairs, changes were 1.21 J/m² off, against 1.36 for predicting none. All 18 were calculated to wet fully, though 13 were measured at over 90°, perhaps on oxidised faces. Each value is then twice the metal's surface energy, whatever the substrate. With one disputed pair, Cu on TiB₂, the method is no better than predicting no change. The height is unchecked. Those pairs are all on TiB₂, ZrB₂ and HfB₂, so the other borides are unchecked, as are films of Sb, Bi and compounds.", "properties": {"work of adhesion": {"bar": "missed, with an error in a change of 1.21 J/m² where at most 0.45 was allowed, and 55% of signs right where 80% were needed", "least_change_taken_as_resolved": "1.3 J/m²"}}}, "warnings": ["This face's ending names its highest atoms, or an ionic crystal's highest cation, which needn't make up its whole outer plane."], "caution": "Some of these results are doubtful; see the notes after them.", "work_of_adhesion_J_per_m2": 0.53, "work_to_part_J_per_m2": 1.14, "work_to_part_before_sides_relax_J_per_m2": 1.35, "work_to_part_by_PET_MAD_J_per_m2": 0.93, "given_back_as_sides_relax_J_per_m2": {"film": 0.12, "ceramic": 0.09}, "contact_angle_degrees": 0, "metal_surface_energy_J_per_m2": 0.26, "ceramic_surface_energy_mean_of_both_faces_J_per_m2": 2.19, "first_layer_above_highest_ceramic_atom_angstrom": 1.98, "first_layer_to_nearest_ceramic_atom": {"Na–B": {"least_angstrom": 2.63, "mean_angstrom": 3.38, "film_atoms": 8, "film_atoms_near_the_least": 5, "near_means_within_angstrom": 0.35}, "Na–Mg": {"least_angstrom": 3.12, "mean_angstrom": 3.31, "film_atoms": 8, "film_atoms_near_the_least": 7, "near_means_within_angstrom": 0.35}}, "in_the_top_angstrom_of_a_cell_of_the_bare_face": "2 Mg and 2 B", "area_angstrom2": 103.0, "film_principal_strains": [0.0384, -0.0107], "angle_as_laid_between_film_shortest_in_plane_bond_and_face_shortest_repeat_degrees": 22.1, "k_mesh": [3, 2, 1], "crystals": ["MgB₂ is indexed in P6/mmm, with a = 3.067 Å, c = 3.504 Å, as DFT relaxed it. It started from the Crystallography Open Database's entry 1000026, which PET-MAD relaxed first."], "structure_relaxed_by_PET_MAD": {"cell_angstrom": [[4.424, 8.069, 0.0], [-9.811, 5.379, 0.0], [0.0, 0.0, 30.574]], "elements": ["B", "B", "B", "B", "B", "B", "Mg", "Mg", "Mg", "B", "B", "B", "B", "B", "B", "Mg", "Mg", "Mg", "B", "B", "B", "B", "B", "B", "Mg", "Mg", "Mg", "B", "B", "B", "B", "B", "B", "Mg", "Mg", "Mg", "B", "B", "B", "B", "B", "B", "Mg", "Mg", "Mg", "B", "B", "B", "B", "B", "B", "Mg", "Mg", "Mg", "B", "B", "B", "B", "B", "B", "Mg", "Mg", "Mg", "B", "B", "B", "B", "B", "B", "Mg", "Mg", "Mg", "B", "B", "B", "B", "B", "B", "Mg", "Mg", "Mg", "B", "B", "B", "B", "B", "B", "Mg", "Mg", "Mg", "Na", "Na", "Na", "Na", "Na", "Na", "Na", "Na", "Na", "Na", "Na", "Na", "Na", "Na", "Na", "Na", "Na", "Na", "Na", "Na", "Na", "Na", "Na", "Na", "Na", "Na", "Na", "Na", "Na", "Na", "Na", "Na"], "positions_angstrom": [[-8.694, 5.648, 5.5], [-7.219, 8.338, 5.5], [-5.744, 11.028, 5.5], [-7.962, 6.982, 5.5], [-6.487, 9.672, 5.5], [-5.013, 12.361, 5.5], [-1.153, 11.126, 6.702], [-4.102, 5.747, 6.702], [-2.628, 8.437, 6.702], [-8.746, 6.545, 6.947], [-7.271, 9.234, 6.947], [-5.796, 11.924, 6.947], [-4.446, 12.932, 7.169], [-7.396, 7.553, 7.169], [-5.921, 10.243, 7.169], [-2.53, 3.136, 7.467], [-1.055, 5.825, 7.467], [0.42, 8.515, 7.467], [-7.4, 4.058, 7.817], [-5.925, 6.747, 7.817], [-4.45, 9.437, 7.817], [-5.966, 5.02, 8.002], [-4.492, 7.71, 8.002], [-3.017, 10.399, 8.002], [-0.973, 0.534, 8.265], [0.501, 3.223, 8.265], [1.976, 5.913, 8.265], [-4.415, 4.169, 8.505], [-2.94, 6.859, 8.505], [-1.465, 9.549, 8.505], [-0.002, 10.496, 8.795], [-2.952, 5.116, 8.795], [-1.477, 7.806, 8.795], [-7.831, 6.042, 9.152], [-6.356, 8.731, 9.152], [-4.881, 11.421, 9.152], [-2.918, 1.6, 9.34], [-1.443, 4.29, 9.34], [0.032, 6.979, 9.34], [-1.443, 2.54, 9.618], [0.032, 5.23, 9.618], [1.507, 7.92, 9.618], [-6.358, 3.486, 9.942], [-4.88, 6.174, 9.942], [-3.411, 8.866, 9.942], [0.023, 1.732, 10.181], [1.498, 4.422, 10.173], [2.977, 7.114, 10.19], [-9.799, 5.367, 10.478], [-8.324, 8.053, 10.461], [-6.848, 10.753, 10.484], [-3.394, 3.61, 10.755], [-1.928, 6.299, 10.745], [-0.454, 8.997, 10.743], [-3.898, 12.628, 11.065], [-6.843, 7.242, 11.049], [-5.38, 9.945, 11.085], [-6.844, 5.5, 11.356], [-5.376, 8.185, 11.366], [-3.899, 10.883, 11.367], [2.477, 9.134, 11.54], [-0.467, 3.749, 11.539], [1.002, 6.45, 11.484], [-5.338, 4.675, 11.864], [-3.872, 7.362, 11.866], [-2.396, 10.056, 11.864], [-5.329, 2.917, 12.132], [-3.85, 5.607, 12.137], [-2.387, 8.296, 12.122], [-8.816, 6.58, 12.37], [-7.354, 9.245, 12.319], [-5.856, 11.97, 12.424], [0.609, 10.157, 12.729], [-2.323, 4.769, 12.735], [-0.876, 7.47, 12.696], [-2.372, 3.044, 13.016], [-0.891, 5.754, 12.97], [0.544, 8.424, 12.972], [-2.846, 12.064, 13.186], [-5.818, 6.682, 13.202], [-4.326, 9.361, 13.203], [-0.821, 2.188, 13.616], [0.632, 4.851, 13.57], [2.075, 7.611, 13.578], [3.328, 8.639, 13.76], [0.455, 3.235, 13.722], [1.644, 6.072, 13.766], [-4.288, 4.097, 13.956], [-2.795, 6.775, 13.958], [-1.347, 9.458, 13.955], [-2.7, 20.386, 16.103], [-6.504, 17.894, 15.46], [-8.328, 15.066, 15.362], [-7.194, 21.371, 16.884], [-10.471, 19.324, 16.546], [-13.247, 16.451, 16.328], [-12.472, 22.661, 15.444], [-4.494, 14.534, 15.59], [-5.502, 11.654, 19.23], [-3.897, 17.343, 18.999], [-6.733, 15.057, 18.986], [-4.977, 20.695, 19.288], [-8.009, 18.425, 19.13], [-10.866, 16.086, 19.121], [-9.721, 21.798, 19.199], [-12.592, 19.335, 19.225], [-3.125, 20.164, 22.098], [-6.011, 17.811, 22.098], [-8.896, 15.457, 22.098], [-7.357, 21.173, 22.098], [-10.243, 18.819, 22.098], [-13.128, 16.466, 22.098], [-11.589, 22.181, 22.098], [-4.664, 14.448, 22.098], [-5.433, 11.591, 25.074], [-3.894, 17.306, 25.074], [-6.78, 14.953, 25.074], [-5.241, 20.668, 25.074], [-8.127, 18.315, 25.074], [-11.012, 15.962, 25.074], [-9.473, 21.677, 25.074], [-12.359, 19.324, 25.074]]}, "structure_relaxed_by_DFT": {"cell_angstrom": [[4.424, 8.069, 0.0], [-9.811, 5.379, 0.0], [0.0, 0.0, 30.574]], "elements": ["B", "B", "B", "B", "B", "B", "Mg", "Mg", "Mg", "B", "B", "B", "B", "B", "B", "Mg", "Mg", "Mg", "B", "B", "B", "B", "B", "B", "Mg", "Mg", "Mg", "B", "B", "B", "B", "B", "B", "Mg", "Mg", "Mg", "B", "B", "B", "B", "B", "B", "Mg", "Mg", "Mg", "B", "B", "B", "B", "B", "B", "Mg", "Mg", "Mg", "B", "B", "B", "B", "B", "B", "Mg", "Mg", "Mg", "B", "B", "B", "B", "B", "B", "Mg", "Mg", "Mg", "B", "B", "B", "B", "B", "B", "Mg", "Mg", "Mg", "B", "B", "B", "B", "B", "B", "Mg", "Mg", "Mg", "Na", "Na", "Na", "Na", "Na", "Na", "Na", "Na", "Na", "Na", "Na", "Na", "Na", "Na", "Na", "Na", "Na", "Na", "Na", "Na", "Na", "Na", "Na", "Na", "Na", "Na", "Na", "Na", "Na", "Na", "Na", "Na"], "positions_angstrom": [[-8.694, 5.648, 5.5], [-7.219, 8.338, 5.5], [-5.744, 11.028, 5.5], [-7.962, 6.982, 5.5], [-6.487, 9.672, 5.5], [-5.013, 12.361, 5.5], [-1.153, 11.126, 6.702], [-4.102, 5.747, 6.702], [-2.628, 8.437, 6.702], [-8.746, 6.545, 6.947], [-7.271, 9.234, 6.947], [-5.796, 11.924, 6.947], [-4.446, 12.932, 7.169], [-7.396, 7.553, 7.169], [-5.921, 10.243, 7.169], [-2.53, 3.136, 7.467], [-1.055, 5.825, 7.467], [0.42, 8.515, 7.467], [-7.4, 4.058, 7.817], [-5.925, 6.747, 7.817], [-4.45, 9.437, 7.817], [-5.966, 5.02, 8.002], [-4.492, 7.71, 8.002], [-3.017, 10.399, 8.002], [-0.973, 0.534, 8.265], [0.501, 3.223, 8.265], [1.976, 5.913, 8.265], [-4.415, 4.169, 8.505], [-2.94, 6.859, 8.505], [-1.465, 9.549, 8.505], [-0.002, 10.496, 8.795], [-2.952, 5.116, 8.795], [-1.477, 7.806, 8.795], [-7.831, 6.042, 9.152], [-6.356, 8.731, 9.152], [-4.881, 11.421, 9.152], [-2.918, 1.6, 9.34], [-1.443, 4.29, 9.34], [0.032, 6.979, 9.34], [-1.443, 2.54, 9.618], [0.032, 5.23, 9.618], [1.507, 7.92, 9.618], [-6.352, 3.482, 9.953], [-4.874, 6.17, 9.952], [-3.405, 8.862, 9.954], [0.026, 1.732, 10.177], [1.502, 4.423, 10.173], [2.978, 7.113, 10.185], [-9.785, 5.36, 10.489], [-8.308, 8.05, 10.472], [-6.831, 10.746, 10.488], [-3.387, 3.606, 10.746], [-1.915, 6.294, 10.74], [-0.443, 8.989, 10.739], [-3.895, 12.624, 11.073], [-6.835, 7.244, 11.052], [-5.365, 9.94, 11.075], [-6.824, 5.491, 11.358], [-5.354, 8.178, 11.362], [-3.882, 10.872, 11.37], [2.496, 9.123, 11.531], [-0.447, 3.738, 11.539], [1.02, 6.439, 11.505], [-5.327, 4.669, 11.89], [-3.855, 7.355, 11.892], [-2.382, 10.048, 11.889], [-5.323, 2.916, 12.153], [-3.841, 5.602, 12.153], [-2.373, 8.291, 12.144], [-8.787, 6.57, 12.365], [-7.323, 9.249, 12.331], [-5.842, 11.947, 12.426], [0.632, 10.144, 12.733], [-2.295, 4.755, 12.736], [-0.844, 7.453, 12.705], [-2.361, 3.036, 13.0], [-0.875, 5.738, 12.964], [0.569, 8.424, 12.962], [-2.834, 12.058, 13.203], [-5.804, 6.675, 13.207], [-4.309, 9.347, 13.226], [-0.782, 2.172, 13.613], [0.682, 4.837, 13.574], [2.111, 7.581, 13.576], [3.329, 8.645, 13.754], [0.476, 3.223, 13.724], [1.777, 6.005, 13.746], [-4.258, 4.087, 13.977], [-2.771, 6.762, 13.975], [-1.32, 9.447, 13.974], [-2.648, 20.339, 16.086], [-6.469, 17.875, 15.476], [-8.311, 15.04, 15.392], [-7.163, 21.328, 16.875], [-10.487, 19.426, 16.493], [-13.249, 16.367, 16.311], [-12.474, 22.62, 15.443], [-4.486, 14.515, 15.588], [-5.502, 11.66, 19.233], [-3.886, 17.342, 18.976], [-6.718, 15.056, 18.967], [-4.95, 20.702, 19.277], [-7.999, 18.443, 19.093], [-10.824, 16.081, 19.053], [-9.699, 21.8, 19.223], [-12.588, 19.318, 19.22], [-3.129, 20.168, 22.099], [-6.015, 17.814, 22.099], [-8.9, 15.461, 22.099], [-7.362, 21.176, 22.099], [-10.247, 18.823, 22.099], [-13.132, 16.47, 22.099], [-11.594, 22.185, 22.099], [-4.668, 14.452, 22.099], [-5.438, 11.594, 25.075], [-3.899, 17.31, 25.075], [-6.784, 14.956, 25.075], [-5.245, 20.672, 25.075], [-8.131, 18.319, 25.075], [-11.016, 15.965, 25.075], [-9.478, 21.681, 25.075], [-12.363, 19.327, 25.075]]}, "work_of_adhesion_is_capped": "The calculated work to part is larger than the metal's own work of cohesion, so the work of adhesion is the latter. The work to part is the interface's, and a margin of under about 0.1 J/m² doesn't settle which would break first.", "notes_on_the_results": {"warnings": ["The first layer's atoms have moved sideways against one another by 0.5 Å in rms, so that layer has turned or rearranged under the rest of the film, and the results are for that structure. In PET-MAD this placing takes 0.93 J/m² to part, against a median of 0.92 for all 16."]}, "run_times": ["search of a film's placings with PET-MAD (122 atoms): 161 s on 16 vCPUs (AMD EPYC).", "r²SCAN+rVV10 relaxation of a slab, 5 runs (32 to 122 atoms): 25 to 130 s each on 16 vCPUs (AMD EPYC)."]}